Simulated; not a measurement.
{"formula": "CaMgHgF6", "space_group": "P4_2nm", "property": "effective masses", "method": {"name": "r²SCAN without spin–orbit coupling or phonons, as the bare bands' conductivity masses, averaged over each edge's carriers at 300 K", "program": "The DFT code and BoltzTraP2 26.3.1", "known_error": "In our tests against HSE06 with spin–orbit coupling, r²SCAN's mean masses were 8% off for the electrons of 12 semiconductors and 13% off for the holes of nine, which were mostly too light."}, "notes": ["A carrier's mass is the harmonic mean over directions.", "The distance to the next band is the least at one k-point, among the states within 0.1 eV of the edge.", "Spin–orbit coupling on its heavy atoms can change the masses markedly.", "Values are capped at 50 mₑ. A heavier mass is only rough, and the interpolation's noise can make it far too light.", "The remaining notes are on the crystal's structure and ground state.", "The gap of a halide in r²SCAN is typically 25 to 35% too narrow, by our tests.", "With spin–orbit coupling a gap in r²SCAN is usually too narrow, so it needn't be nearer the real one than the gap without."], "structure": {"cell": {"a": 5.02, "c": 10.211}, "sites": [["Ca", "2a", 0, 0, 0], ["Mg", "2a", 0, 0, 0.3353], ["Hg", "2a", 0, 0, 0.6692], ["F", "4c", 0.1816, 0.1816, 0.1839], ["F", "4c", 0.1869, 0.1869, 0.4815], ["F", "4c", 0.2187, 0.2187, 0.8392]], "relaxed_in": "r²SCAN", "starting_structure": "a calculated one from the Alexandria database"}, "values": {"electron_mass_mₑ": 0.71, "electron_masses_by_direction_mₑ": {"in the ab plane": 0.71, "along c": 0.72}, "electron_density_of_states_mass_mₑ": 0.7, "effective_density_of_conduction_states_at_300_K_per_cm3": 1.5e+19, "conduction_bottom_at": "Γ", "distance_to_the_next_conduction_band_eV": 0.72, "hole_mass_mₑ": 2.6, "hole_masses_by_direction_mₑ": {"in the ab plane": 1.8, "along c": "over 50"}, "hole_density_of_states_mass_mₑ": 14, "effective_density_of_valence_states_at_300_K_per_cm3": 1.3e+21, "valence_top_at": "R", "distance_to_the_next_valence_band_eV": 0.0}, "ground_state": {"method": "r²SCAN", "program": "dft", "energy_above_hull_meV_per_atom": 61, "magnetic_order": "none"}, "notes_on_the_results": {"notes": ["Holes, whose edge lies at R: 1.76 mₑ in the ab plane and 130 along c, with a harmonic mean of 2.62. Their density-of-states mass, with all bands and valleys, is 13.7 mₑ. Two bands meet at the edge, to within 5 meV."]}, "run_times": {"this_property": ["r²SCAN single point with band energies, 2 runs (18 atoms, 75 k-points): 16 s (bands at 1 k-point) and 28 s (bands at 30 k-points) on 4 vCPUs (Intel Xeon).", "r²SCAN single point with band energies, 5 runs (18 atoms, 75 k-points): from 17 s (bands at 257 k-points) to 88 s (bands at 320 k-points) on 16 vCPUs, summing to 3.7 min.", "BoltzTraP2, band interpolation and Boltzmann transport (18 atoms, 6 bands, 565 irreducible k-points): 12 s on 4 vCPUs (Intel Xeon).", "Together these used 62 vCPU-minutes."]}}